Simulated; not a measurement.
{"material": "amorphous Ge₃₁S₃₈Te₃₁", "family": "selector and phase-change alloys", "design": {"base": "Te", "second": "Ge", "second_percent": 31, "third": "S", "third_percent": 38, "fourth": null, "fourth_percent": 0}, "nominal_atomic_percent": {"Ge": 31.0, "S": 38.0, "Te": 31.0}, "method": "One cell of this glass, which learned potentials quenched from the melt and DFT then relaxed. One cell's values scatter about the glass's. The melts were cooled under a load, which was chosen to bring six trial glasses near their measured densities. So fast a quench leaves more disorder than a real glass has, and the composition may really crystallise or unmix. VASP then calculated the cells in r²SCAN+rVV10 at one k-point, without spin. A cell counts as relaxed if no force is over 0.15 eV/Å. A learned potential proposes how the ions follow a strain or a field, and directions in which it slides are pinned. That can leave one cell's modulus a fifth too high. The moduli are Voigt's averages, an upper bound. Neighbours are counted within 0.4 Å of the sum of their covalent radii but not across four-membered rings, and their means are over the atoms. The mean bond length averages each kind of bond's median. The formation energy is from the elements' crystals and molecules, whose runs had their own cutoff and k-meshes, with no correction. The electrons' responses are plain r²SCAN's. The spectrum is of independent electrons on a finer mesh, with the empty bands raised by HSE06's shift. Tauc's line is fitted where α is 100,000 to 400,000 per cm. The index is at 1550 nm, from that spectrum alone. The index leaves out the defects' absorption, below the Tauc gap or under 0.25 eV in r²SCAN. A nearly gapless cell's index can be a fifth from the others'.", "check_against_measurements": {"summary": "Against measurements on chalcogenide films and glasses, this method's mean error, and its root-mean-square error in a change, were: density 3% low and 4% (32 cases, and 1 with no value); Young's modulus 14% low and 20% (32 cases); index 7% high and 11% (18 cases); dielectric constant κ 4% high and 24% (8 cases, and 2 with no value); Tauc gap 22% low and 29% (27 cases). Over amorphous materials of all sorts, they were 1% high and 2% for 50 bond lengths, and 1% high and 13% for 53 coordination numbers. Between like materials the Tauc gap did no better than predicting no change. There were too few cases to judge dielectric constant κ. No formation energy or thermal conductivity was compared.", "properties": {"density": {"bar": "met", "least_change_taken_as_resolved": "10%"}, "Young's modulus": {"bar": "missed, with an error in a change of 20%, against a bar of 13% and 44% for predicting no change", "least_change_taken_as_resolved": "22%"}, "refractive index": {"bar": "missed, with an error in a change of 11%, against a bar of 3.5% and 22% for predicting no change", "least_change_taken_as_resolved": "13%"}, "mean bond length": {"bar": "missed, with an error in a change of 2.7% among films, against a bar of 2% and 22% for predicting no change", "least_change_taken_as_resolved": "4%"}, "mean coordination number": {"bar": "missed, with an error in a change of 13% (15% among films), against a bar of 10% and 69% for predicting no change", "least_change_taken_as_resolved": "17%"}}, "failed": {"Tauc gap, between like materials": "an error in a change of 29%, against a bar of 9% and 24% for predicting no change"}}, "atoms_in_the_cell": {"Ge": 31, "S": 38, "Te": 31}, "density_g_per_cm3": 4.179, "youngs_modulus_gpa": 23.695, "mean_coordination": 2.64, "mean_bond_length_angstrom": 2.422, "formation_energy_ev_per_atom": -0.144, "static_dielectric_constant": 15.599, "refractive_index": 3.005, "tauc_gap_ev": 1.004, "bulk_modulus_gpa": 17.29, "shear_modulus_gpa": 9.317, "electronic_dielectric_constant": 9.587, "hse06_gap_between_levels_at_gamma_ev": 1.197, "failures": [], "structure_from_the_learned_potential": {"cubic_cell_side_angstrom": 14.337, "positions_angstrom": {"Ge": [[3.195, 13.031, 9.419], [1.341, 3.121, 1.102], [10.338, 2.442, 4.494], [0.221, 8.214, 3.61], [13.356, 5.918, 8.597], [4.103, 2.008, 3.402], [9.511, 3.475, 7.457], [6.682, 2.757, 5.539], [4.062, 8.394, 4.38], [5.702, 14.198, 11.679], [5.623, 6.796, 0.603], [7.068, 9.674, 2.356], [0.651, 12.673, 0.247], [11.533, 12.944, 14.156], [10.863, 8.541, 9.453], [2.006, 10.785, 12.062], [5.554, 8.644, 7.264], [8.4, 13.998, 3.717], [0.902, 0.17, 7.242], [13.263, 10.086, 13.069], [12.626, 6.942, 0.69], [7.196, 11.002, 5.095], [3.546, 0.133, 0.142], [12.235, 3.49, 0.022], [0.019, 11.394, 5.815], [8.397, 12.422, 0.343], [4.304, 0.461, 6.585], [1.888, 7.26, 7.027], [2.603, 5.098, 0.135], [3.735, 6.214, 11.706], [7.509, 6.732, 9.602]], "S": [[6.868, 7.446, 2.328], [1.928, 2.458, 3.174], [1.218, 12.842, 12.425], [7.67, 13.105, 5.65], [4.348, 0.021, 4.415], [3.909, 0.539, 10.418], [14.218, 7.841, 7.825], [5.751, 7.202, 5.656], [13.547, 3.085, 1.796], [4.75, 12.989, 13.349], [11.744, 8.594, 13.773], [12.149, 11.842, 12.29], [6.77, 1.582, 12.352], [3.722, 6.297, 1.665], [2.369, 13.202, 1.585], [2.554, 1.69, 7.206], [0.583, 13.627, 5.26], [6.985, 10.342, 7.198], [4.335, 12.764, 7.502], [5.399, 10.56, 3.738], [7.775, 1.887, 3.756], [0.099, 10.533, 0.598], [6.169, 1.493, 7.294], [1.74, 6.283, 12.797], [0.298, 9.452, 11.407], [10.407, 11.649, 1.198], [4.858, 3.704, 4.666], [13.284, 13.929, 0.843], [0.319, 7.306, 1.531], [3.524, 11.014, 10.409], [7.163, 13.014, 2.217], [1.004, 13.11, 8.997], [7.277, 10.342, 0.288], [9.868, 1.509, 6.615], [5.731, 8.118, 9.425], [8.721, 9.967, 3.838], [7.946, 4.495, 6.179], [13.053, 5.359, 13.497]], "Te": [[9.871, 0.429, 13.315], [12.039, 11.303, 4.381], [8.994, 3.329, 9.989], [4.387, 3.819, 12.966], [0.863, 4.094, 8.924], [10.296, 12.046, 7.522], [3.138, 9.58, 6.782], [12.136, 8.533, 4.516], [3.042, 5.852, 8.959], [1.558, 6.215, 4.681], [9.283, 7.334, 7.713], [13.148, 1.517, 8.032], [12.308, 10.512, 8.553], [5.122, 8.427, 12.895], [6.504, 4.361, 9.606], [13.171, 2.906, 5.634], [10.804, 6.239, 2.405], [7.003, 12.2, 10.593], [2.962, 9.578, 14.184], [5.335, 1.706, 1.177], [12.092, 6.609, 10.699], [8.436, 7.226, 11.989], [11.64, 5.067, 6.597], [10.915, 0.047, 3.432], [6.85, 4.755, 13.946], [1.475, 10.452, 3.64], [9.944, 3.887, 1.116], [1.707, 1.642, 13.305], [9.324, 9.679, 11.177], [12.072, 1.953, 12.305], [9.374, 13.42, 9.804]]}}, "structure_relaxed_by_dft": {"cubic_cell_side_angstrom": 14.343, "positions_angstrom": {"Ge": [[3.185, 13.01, 9.447], [1.295, 3.019, 1.206], [10.444, 2.467, 4.552], [0.128, 8.136, 3.56], [13.516, 6.123, 8.582], [4.052, 1.963, 3.462], [9.507, 3.475, 7.494], [6.688, 2.74, 5.55], [4.3, 8.203, 4.271], [5.673, 14.178, 11.704], [5.647, 6.739, 0.562], [7.122, 9.704, 2.205], [0.654, 12.657, 0.283], [11.55, 12.916, 14.166], [10.846, 8.652, 9.418], [2.022, 10.768, 12.095], [5.489, 8.736, 7.225], [8.42, 14.077, 3.686], [0.878, 0.174, 7.297], [13.288, 10.065, 13.1], [12.556, 6.951, 0.643], [7.268, 10.984, 4.987], [3.511, 0.099, 0.166], [12.176, 3.477, 0.06], [14.213, 11.399, 5.896], [8.467, 12.483, 0.345], [4.323, 0.415, 6.616], [2.015, 7.112, 6.807], [2.602, 4.991, 0.279], [3.635, 6.193, 11.854], [7.509, 6.806, 9.571]], "S": [[7.033, 7.461, 2.145], [1.851, 2.333, 3.275], [1.244, 12.834, 12.472], [7.682, 13.1, 5.574], [4.379, 14.306, 4.44], [3.841, 0.516, 10.488], [14.323, 7.915, 7.553], [5.812, 7.142, 5.732], [13.496, 3.096, 1.863], [4.734, 12.968, 13.386], [11.69, 8.644, 13.768], [12.212, 11.839, 12.307], [6.761, 1.539, 12.402], [3.792, 6.262, 1.718], [2.363, 13.176, 1.639], [2.573, 1.652, 7.214], [0.413, 13.668, 5.331], [7.084, 10.313, 7.084], [4.364, 12.732, 7.553], [5.471, 10.476, 3.656], [7.797, 1.95, 3.748], [0.127, 10.508, 0.64], [6.202, 1.448, 7.298], [1.681, 6.203, 12.979], [0.321, 9.418, 11.435], [10.418, 11.6, 1.191], [4.821, 3.668, 4.714], [13.288, 13.908, 0.885], [0.255, 7.347, 1.421], [3.527, 10.977, 10.416], [7.18, 13.104, 2.163], [0.993, 13.066, 9.011], [7.234, 10.464, 0.154], [9.929, 1.509, 6.652], [5.817, 8.298, 9.427], [8.795, 10.013, 3.659], [7.967, 4.487, 6.171], [12.951, 5.344, 13.479]], "Te": [[9.835, 0.349, 13.298], [11.932, 11.262, 4.408], [8.848, 3.37, 10.003], [4.362, 3.811, 12.96], [1.083, 4.422, 9.113], [10.303, 12.106, 7.514], [3.124, 9.592, 6.376], [12.051, 8.462, 4.495], [3.138, 6.348, 9.207], [1.433, 6.097, 4.46], [9.324, 7.353, 7.673], [13.288, 1.678, 8.189], [12.322, 10.594, 8.574], [5.107, 8.367, 12.854], [6.387, 4.481, 9.508], [13.229, 2.947, 5.726], [10.821, 6.253, 2.46], [6.894, 12.146, 10.617], [2.956, 9.525, 14.214], [5.257, 1.726, 1.205], [12.168, 6.779, 10.645], [8.502, 7.218, 11.953], [11.659, 5.096, 6.685], [10.951, 0.046, 3.433], [6.847, 4.674, 13.906], [1.396, 10.377, 3.746], [9.871, 3.916, 1.096], [1.653, 1.597, 13.349], [9.242, 9.742, 11.137], [12.091, 1.927, 12.366], [9.36, 13.246, 9.937]]}}, "run_times": ["melt and quench on a learned NEP in LAMMPS, and an anneal on PET-MAD-S 1.6, 6 runs (100 atoms): 685 to 1,074 s each on 4 vCPUs (AMD EPYC, Intel Xeon).", "r²SCAN+rVV10 relaxation in VASP, 6 runs (100 atoms): 509 to 1,787 s each on 16 vCPUs (AMD EPYC, Intel Xeon).", "r²SCAN response to a field in VASP, 3 runs (100 atoms): 2,637 to 2,797 s each on 16 vCPUs (AMD EPYC).", "r²SCAN+rVV10 force constants in VASP, 3 runs (100 atoms): 736 to 983 s each on 16 vCPUs (AMD EPYC).", "r²SCAN+rVV10 elastic constants in VASP, 6 runs (100 atoms): 1,005 to 2,361 s each on 16 vCPUs (AMD EPYC).", "HSE06 levels in VASP, 4 runs (100 atoms): 193 to 274 s each on 16 vCPUs (AMD EPYC, Intel Xeon).", "r²SCAN optical spectrum in VASP, 4 runs (100 atoms): 400 to 884 s each on 16 vCPUs (AMD EPYC, Intel Xeon).", "r²SCAN response to a field in VASP, with no result: 153 s on 16 vCPUs (AMD EPYC)."]}